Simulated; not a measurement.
{"formula": "SrGa4O7", "space_group": "C2/c", "property": "band gap", "method": {"name": "HSE06, without phonons or spin–orbit coupling, but for the values that name the coupling", "program": "dft"}, "structure": {"cell": {"a": 13.488, "b": 9.214, "c": 5.712, "beta": 105.81}, "sites": [["Sr", "4e", 0, 0.1869, 0.25], ["Ga", "8f", 0.1195, 0.4396, 0.7595], ["Ga", "8f", 0.1684, 0.0881, 0.7971], ["O", "4e", 0, 0.4651, 0.25], ["O", "8f", 0.1163, 0.0456, 0.053], ["O", "8f", 0.1205, 0.2576, 0.6466], ["O", "8f", 0.1887, 0.4375, 0.0946]], "relaxed_in": "r²SCAN", "starting_structure": "a measured one from the Crystallography Open Database"}, "values": {"band_gap_eV": 4.37, "gap_type": "direct", "valence_top_at": "Γ", "conduction_bottom_at": "Γ", "least_direct_gap_eV": 4.37, "band_gap_with_spin_orbit_eV": 4.37}, "ground_state": {"method": "r²SCAN", "program": "dft", "energy_above_hull_meV_per_atom": 4, "band_gap_eV": 3.21, "magnetic_order": "none"}, "notes_on_the_results": {"notes": ["Spin–orbit coupling doesn't change the gap in r²SCAN on this structure, and so is taken not to change HSE06's."], "on_the_method": {"known_error": "In our tests on crystals other than halides to which it gave 4 to 6 eV, HSE06 missed 14 measured band gaps by 0.4 eV on average, nearly always too narrow, and 28 edges of absorption by as much, either way."}}, "run_times": {"this_property": ["HSE06 single point with band energies (24 atoms, 18 k-points, bands at 1 k-point): 72 s on 16 vCPUs (Intel Xeon).", "r²SCAN+SOC single point with band energies (24 atoms, 32 k-points, with a search for the band edges): 13 min on 16 vCPUs (Intel Xeon).", "Together these used 3.9 vCPU-hours.", "Of these, the runs added for a study of the band edges with spin–orbit coupling used 3.6 vCPU-hours."]}}